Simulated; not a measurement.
{"film": "amorphous In–Ga–Zn oxide (In:Ga:Zn = 3:2:1)", "defect": "one added H", "series": "Added H atoms in amorphous In–Ga–Zn oxide (In:Ga:Zn = 3:2:1), from site to site", "method": "Plane-wave PAW DFT in our DFT code, at the one k-point (¼, ¼, ¼) and at the film's own fixed lattice. r²SCAN found the structures, with the middle of a smooth cutoff at 330 eV in the searches and then at 540 eV. HSE06, DD-PBE0 and HISS are single points at those structures, at 510 eV. DD-PBE0 has 1/ε∞ = 0.267 of exact exchange, by the film's calculated ε∞, and HISS is a double range-separated hybrid. An even number of electrons was relaxed without spin, and then tested for a lower magnetic state in r²SCAN, but in the hybrids only at saddles with a narrow gap. \"HSE06, relaxed\" is no single point, but has each structure converged again in HSE06. At each charge DFT relaxed starting structures about the site, and for a full shell that stayed there a learned potential proposed more. The lowest form at the site was taken, which needn't be the lowest in the cell. Where hops were searched, it then settled, step by step, into any lower minimum that it reaches with its electrons kept, either over less than 0.2 eV or, if that minimum is no hop away, by a way no higher than its lowest hop. Values are for the settled form unless they say otherwise. H was searched throughout one sphere, of radius 3.5 Å about an O, so its forms lie at different places. At +1 it's a hydroxyl. At −1 it was searched as H⁻ on metal, and separately as a hydroxyl beside two electrons that metals trap within 4.2 Å of the H, and a level takes the lower of those in each method unless it says otherwise. That second search mostly began by drawing two metals together as the O between them made way. It had no learned potential, hops or settling, so how fast its form arises is unknown, and charge 0 wasn't started from it. A hop moves an O or H by over 1.5 Å to another site, or changes what an H is bonded to. It keeps any trapped electrons at every minimum and saddle on its way, and in r²SCAN has a barrier back of at least 0.15 eV. Its barrier is r²SCAN's highest saddle over the start, with no zero-point energy or correction for images. Where it has several, those within 0.1 eV of that one were tested too, and some lower ones, as where its prefactor is large. Its rate adds the waiting time over any of them that lengthens the wait by a quarter or more in some method. An untested one may still be the slowest. A rate is along that one way, and counts no time in any minimum but the start. A hop's end may fall further. A single hop may be undone, so these aren't the activation energies of diffusion. Climbing-image nudged elastic bands (NEBs) ran towards the likeliest neighbouring minima. A saddle was sought at each hump, and any that converged was relaxed down both sides, until saddles, or NEBs with no hump, joined the two ends, or a few rounds had run. The lowest hops found are given, with each sort of end in turn. Rates are from harmonic transition-state theory with quantum modes and no thermal expansion, times Skodje and Truhlar's tunnelling factor for a parabolic barrier. A prefactor is one saddle's rate divided by exp(−barrier/kT), so it includes the zero-point energy, which the barrier leaves out. Every method's rate has r²SCAN's prefactor, in which any other mode within 15 cm⁻¹ of zero counts as 15. The modes are the whole cell's, at the lower cutoff. Structures and charges are r²SCAN's. In, Ga and Zn count as bonded to O within 2.65, 2.35 and 2.5 Å, and to H within 2.45, 2.2 and 2.25. A bond to O is broken or made if it passes that by 0.15 Å on both sides. Coordinates are in Å from the O, the vacant site, the H or the middle of two H.", "film's_making": "The film is modelled by 8 cubic, periodic and stoichiometric cells of 174 atoms, with no surface and no hydrogen of their own. A learned potential cooled each from a melt, at 10 K/ps from 1,900 to 700 K, at no pressure. r²SCAN relaxed the cells to zero pressure, though a cube keeps a shear stress of about 1 GPa, and aged them: it put a vacancy (neutral, and +2) or a proton at each O, or a hydride beside each metal atom, relaxed, undid that and relaxed again, and kept any form that was over 0.04 eV lower with no O–O or metal–metal bond. A wider search can still find lower ones. A sputtered or ALD film isn't made so, and its structure may differ.", "known_errors": "At 34 sites r²SCAN's search was repeated with twice the effort and another seed. Of their 50 lowest barriers, 37 stayed within 0.05 eV. The rest moved by a median of 24%, and three several-fold, mostly as the defect began in another form. At the full cutoff and with opposite finite differences, 12 hops' r²SCAN prefactors moved by 0.08 of a decade (root mean square; 20%), but the harmonic approximation itself wasn't tested. Converged again in cells eight times as large, in r²SCAN at the lower cutoff, 61 barriers moved by 0.10 eV (root mean square; 12% of their mean), and most where the defect rearranges the film widely. Nine more had saddles whose filled level lay over r²SCAN's conduction edge or within 0.3 eV of it, and at least four of those ionised. Even with their electrons kept at the defect, the nine fell by 25% on average (17% in HSE06 at those structures), and two by over 75%. At the same structures, 31 r²SCAN barriers differed in VASP by 0.05 eV (root mean square; 6%). Against the RPA at the same structures, 36 barriers of defects with H were on average 12% lower in r²SCAN, and 7 to 8% in HSE06 and DD-PBE0, while HISS's scattered by 12%. For 24 of bare vacancies, the root mean square difference was 5% in HSE06 and DD-PBE0, 10% in r²SCAN and 14% in HISS. ", "lab_check": "We found no measurement of single hops in a film, or of H⁻'s, so only H⁺'s long-range diffusion was tested. For H⁺ in crystalline In₂O₃, HSE06's diffusivity at 450 °C was 6 times the measured one, within our bar of 30 times, but its activation energy was 44% (0.21 eV) too high, which misses our bar of 25%. In amorphous InGaZnO₄, HSE06's diffusivity (a geometric mean of eight cells) was off from four measured ones by a factor of 12 (from the logarithms' root mean square), within the bar of 30, being about 12 times too low at 100 °C and 19 times too high at 400. Its activation energy was 54% (0.44 eV) over the slope through those four, which misses the bar of 25%, and the other methods' were 46 to 68% over. The search was widened after the first comparison, in which HSE06 had a factor of 14 and 61%. The four are from one study, by way of a later paper's figure, of films rich in H whose ratio we took to be 1:1:1, and don't lie on one line: deuterium's slope up to 200 °C is 0.89 eV, and H's from 300 °C is 1.29. In crystalline ZnO, where we set no bar as measured slopes disagree, HSE06's diffusivity at 300 °C was about 85 times two measured ones, which traps may lower. Models of films' anneals and transistors' drift that were built on like calculations have missed their tests against measurements.", "cell": {"atoms": "In36 Ga24 Zn12 O102", "side_Å": 13.07, "film's_density_g/cm³": 6.15}, "site": "cell 7, site 78, an O that was chosen at random, apart from its cell's others", "charges": [{"charge": "+1", "start": {"hydrogen_is": "a hydroxyl", "hydrogen": [{"nearest_O_Å": 0.984, "next_O_Å": 1.86, "between_those_O_Å": 2.84, "nearest_O's_metals": "Zn at 1.97 Å (5 O), Zn at 2.16 Å (4 O), In at 2.22 Å (6 O)", "Bader_charge_e": 0.6}]}, "search": "32 relaxations at neighbouring places, 34 NEBs and 36 saddles", "hops": [{"hop": "the proton moves to another O", "saddles_on_the_way": 1, "H_moves_Å": [1.64], "film's_change": {"furthest_move": "In by 0.73 Å", "move_over_0.5_Å": "1 In", "bonds_broken": "1 In–O and 1 Zn–O", "bonds_made": "1 In–O"}, "saddle": {"its_unstable_mode_moves_most": "H", "hydrogen": [{"nearest_O_Å": 1.195, "next_O_Å": 1.29, "between_those_O_Å": 2.46, "nearest_O's_metals": "Zn at 1.94 Å (4 O), Zn at 2.03 Å (4 O), In at 2.24 Å (6 O)", "Bader_charge_e": 0.6}], "atoms_within_3.5_Å_of_the_moving_H_xyz": "H 0.00 0.00 0.00; O 1.07 0.23 -0.48; O -1.24 -0.31 0.19; Zn 0.18 -0.70 -1.93; Ga -1.05 -1.24 1.75; Zn 0.84 2.24 -0.33; O 0.53 -0.71 2.60; O -0.75 0.82 -2.69; O -0.88 -2.39 -1.66; O 1.88 1.97 1.36; Zn 0.76 1.20 2.77; O -0.91 3.05 -0.27; In 3.16 0.57 0.27; O -0.55 -2.97 1.37; In -2.75 -1.57 -1.11; In -2.18 1.97 -1.68", "imaginary_wavenumber_cm⁻¹": 1033}, "end": {"hydrogen_is": "a hydroxyl", "hydrogen": [{"nearest_O_Å": 0.98, "next_O_Å": 2.0, "between_those_O_Å": 2.95, "nearest_O's_metals": "Ga at 1.86 Å (4 O), In at 2.49 Å (6 O)", "Bader_charge_e": 0.58}]}, "end_over_the_start_eV": {"r²SCAN": 0.24, "HSE06": 0.3, "DD-PBE0": 0.31, "HISS": 0.33, "HSE06, relaxed": 0.32}, "barrier_eV": {"r²SCAN": 0.61, "HSE06": 0.69, "DD-PBE0": 0.71, "HISS": 0.8, "HSE06, relaxed": 0.71}, "barrier's_range_across_methods": {"eV": 0.18, "percent_of_their_mean": 26}, "zero-point_change_eV": -0.15, "rates": {"100 °C": {"prefactor_THz": 1700.0, "log10_of_the_rate_per_second": {"r²SCAN": 7.0, "HSE06": 5.9, "DD-PBE0": 5.7, "HISS": 4.5, "HSE06, relaxed": 5.7}, "range_in_decades": 2.5, "H's_rate_over_D's": 5.6}, "250 °C": {"prefactor_THz": 380.0, "log10_of_the_rate_per_second": {"r²SCAN": 8.7, "HSE06": 7.9, "DD-PBE0": 7.8, "HISS": 6.9, "HSE06, relaxed": 7.8}, "range_in_decades": 1.8, "H's_rate_over_D's": 3.2}, "400 °C": {"prefactor_THz": 190.0, "log10_of_the_rate_per_second": {"r²SCAN": 9.7, "HSE06": 9.1, "DD-PBE0": 9.0, "HISS": 8.3, "HSE06, relaxed": 9.0}, "range_in_decades": 1.4, "H's_rate_over_D's": 2.5}}}, {"hop": "the proton moves to another O", "saddles_on_the_way": 3, "at_the_highest": "H turns on its O", "H_moves_Å": [3.21], "film's_change": {"furthest_move": "O by 0.76 Å", "move_over_0.5_Å": "1 O and 1 In", "bonds_broken": "1 In–O and 1 Zn–O", "bonds_made": "1 In–O"}, "saddle": {"its_unstable_mode_moves_most": "H", "hydrogen": [{"nearest_O_Å": 0.963, "next_O_Å": 2.29, "between_those_O_Å": 2.79, "nearest_O's_metals": "Zn at 1.91 Å (4 O), In at 2.18 Å (6 O)", "Bader_charge_e": 0.53}], "atoms_within_3.5_Å_of_the_moving_H_xyz": "H 0.00 0.00 0.00; O -0.40 0.88 -0.01; Zn -2.18 0.41 -0.54; O 2.23 0.11 -0.51; In 1.44 1.60 0.91; In 1.12 -1.77 -1.31; O -0.46 -0.95 -2.42; O 1.47 -0.10 2.21; O -0.45 -2.91 -0.28; O -2.84 -1.48 -0.89; Ga -2.10 -2.64 0.40; Ga 0.21 -0.73 3.36; O -0.03 2.84 2.02; O -1.40 0.19 3.19", "imaginary_wavenumber_cm⁻¹": 413}, "end": {"hydrogen_is": "a hydroxyl", "hydrogen": [{"nearest_O_Å": 1.038, "next_O_Å": 1.54, "between_those_O_Å": 2.55, "nearest_O's_metals": "In at 2.17 Å (5 O), In at 2.18 Å (5 O), Ga at 2.23 Å (5 O)", "Bader_charge_e": 0.62}]}, "end_over_the_start_eV": {"r²SCAN": 0.46, "HSE06": 0.47, "DD-PBE0": 0.48, "HISS": 0.51, "HSE06, relaxed": 0.48}, "barrier_eV": {"r²SCAN": 0.65, "HSE06": 0.6, "DD-PBE0": 0.59, "HISS": 0.51, "HSE06, relaxed": 0.61}, "barrier's_range_across_methods": {"eV": 0.13, "percent_of_their_mean": 22}, "zero-point_change_eV": -0.01, "other_saddles_that_slow_it": [{"over_r²SCAN's_highest_eV": {"r²SCAN": -0.17, "HSE06": -0.09, "DD-PBE0": -0.07, "HISS": 0.08}, "imaginary_wavenumber_cm⁻¹": 580, "zero-point_change_eV": -0.13, "prefactor_THz": {"100 °C": 610.0, "250 °C": 230.0, "400 °C": 140.0}}], "rates": {"100 °C": {"prefactor_THz": 16.0, "log10_of_the_rate_per_second": {"r²SCAN": 4.5, "HSE06": 5.1, "DD-PBE0": 5.2, "HISS": 6.1, "HSE06, relaxed": 4.9}, "range_in_decades": 1.7, "H's_rate_over_D's": 1.5}, "250 °C": {"prefactor_THz": 17.0, "log10_of_the_rate_per_second": {"r²SCAN": 7.0, "HSE06": 7.4, "DD-PBE0": 7.5, "HISS": 8.1, "HSE06, relaxed": 7.3}, "range_in_decades": 1.1, "H's_rate_over_D's": 1.4}, "400 °C": {"prefactor_THz": 18.0, "log10_of_the_rate_per_second": {"r²SCAN": 8.4, "HSE06": 8.7, "DD-PBE0": 8.8, "HISS": 9.2, "HSE06, relaxed": 8.7}, "range_in_decades": 0.8, "H's_rate_over_D's": 1.4}}, "notes": ["Its rates, and H's over D's (in r²SCAN), count the other saddle given too, while the barrier and the prefactor beside them are those of r²SCAN's highest alone. A height over it is from single points at both saddles, as the search left them, with spin tested only at a narrow gap. Relaxed HSE06 takes HSE06's."]}, {"hop": "the proton moves to another O", "saddles_on_the_way": 3, "H_moves_Å": [2.85], "film's_change": {"furthest_move": "O by 0.82 Å", "move_over_0.5_Å": "1 O and 1 In", "bonds_broken": "3 In–O and 1 Zn–O", "bonds_made": "3 In–O"}, "saddle": {"its_unstable_mode_moves_most": "H", "hydrogen": [{"nearest_O_Å": 1.223, "next_O_Å": 1.23, "between_those_O_Å": 2.4, "nearest_O's_metals": "Zn at 1.92 Å (4 O), Zn at 2.07 Å (4 O), In at 2.31 Å (6 O), In at 2.57 Å (6 O)", "Bader_charge_e": 0.6}], "atoms_within_3.5_Å_of_the_moving_H_xyz": "H 0.00 0.00 0.00; O -1.01 0.59 0.35; O 1.12 -0.49 0.11; In 0.75 0.84 1.82; O 0.39 0.92 -2.30; In 0.46 -2.55 -0.45; O -1.09 -1.76 -1.64; Zn -2.63 -0.44 0.18; In 2.25 0.40 -1.54; In -1.58 1.62 -1.93; O 1.46 2.54 0.54; Zn -1.61 2.42 1.09; Ga -0.17 -0.87 -3.02; O 1.55 -1.55 -2.33; O 0.84 -0.92 2.97", "imaginary_wavenumber_cm⁻¹": 982}, "end": {"hydrogen_is": "a hydroxyl", "hydrogen": [{"nearest_O_Å": 0.994, "next_O_Å": 1.75, "between_those_O_Å": 2.6, "nearest_O's_metals": "In at 2.25 Å (5 O), In at 2.26 Å (6 O), In at 2.30 Å (6 O)", "Bader_charge_e": 0.6}]}, "end_over_the_start_eV": {"r²SCAN": 0.6, "HSE06": 0.55, "DD-PBE0": 0.55, "HISS": 0.52, "HSE06, relaxed": 0.57}, "barrier_eV": {"r²SCAN": 0.78, "HSE06": 0.76, "DD-PBE0": 0.77, "HISS": 0.78, "HSE06, relaxed": 0.78}, "barrier's_range_across_methods": {"eV": 0.02, "percent_of_their_mean": 3}, "zero-point_change_eV": -0.12, "other_saddles_that_slow_it": [{"over_r²SCAN's_highest_eV": {"r²SCAN": -0.13, "HSE06": -0.16, "DD-PBE0": -0.17, "HISS": -0.26}, "imaginary_wavenumber_cm⁻¹": 413, "zero-point_change_eV": -0.01, "prefactor_THz": {"100 °C": 16.0, "250 °C": 17.0, "400 °C": 18.0}}], "rates": {"100 °C": {"prefactor_THz": 300.0, "log10_of_the_rate_per_second": {"r²SCAN": 3.8, "HSE06": 4.2, "DD-PBE0": 4.1, "HISS": 4.0, "HSE06, relaxed": 3.9}, "range_in_decades": 0.3, "H's_rate_over_D's": 3.6}, "250 °C": {"prefactor_THz": 97.0, "log10_of_the_rate_per_second": {"r²SCAN": 6.4, "HSE06": 6.6, "DD-PBE0": 6.6, "HISS": 6.5, "HSE06, relaxed": 6.4}, "range_in_decades": 0.3, "H's_rate_over_D's": 2.5}, "400 °C": {"prefactor_THz": 54.0, "log10_of_the_rate_per_second": {"r²SCAN": 7.8, "HSE06": 8.0, "DD-PBE0": 7.9, "HISS": 7.9, "HSE06, relaxed": 7.8}, "range_in_decades": 0.2, "H's_rate_over_D's": 2.1}}, "notes": ["Its rates, and H's over D's (in r²SCAN), count the other saddle given too, while the barrier and the prefactor beside them are those of r²SCAN's highest alone. A height over it is from single points at both saddles, as the search left them, with spin tested only at a narrow gap. Relaxed HSE06 takes HSE06's."]}]}, {"charge": "−1", "start": {"hydrogen_is": "H on metal", "hydrogen": [{"nearest_O_Å": 2.509, "its_metals": "Zn at 1.85 Å (4 O), In at 1.87 Å (4 O)", "Bader_charge_e": -0.46}]}, "search": "22 relaxations at neighbouring places, 12 NEBs and 17 saddles", "ionising": "It can give electrons to the conduction band, as it becomes a hydroxyl. In r²SCAN the lowest such way found has its top 1.06 eV over the start. That is only an upper bound, and has no rate, since the band lies well over its true edge at this k-point. That way is lower than any hop that was found at this charge, so in r²SCAN it would probably ionise first.", "hops": [{"hop": "H moves among the metals", "saddles_on_the_way": 1, "H_moves_Å": [3.25], "film's_change": {"furthest_move": "O by 0.96 Å", "move_over_0.5_Å": "1 O and 1 In", "bonds_made": "3 In–O"}, "saddle": {"its_unstable_mode_moves_most": "H", "hydrogen": [{"nearest_O_Å": 2.476, "its_metals": "In at 2.04 Å (6 O), In at 2.16 Å (4 O)", "Bader_charge_e": -0.42}], "atoms_within_3.5_Å_of_the_moving_H_xyz": "H 0.00 0.00 0.00; In 0.69 -1.07 1.60; In -0.01 0.77 -2.01; O 1.78 -0.28 -1.70; O -1.63 -0.59 -1.88; O 0.47 2.40 0.84; O -0.81 0.07 2.48; O -0.38 -2.69 -0.11; O 2.51 0.21 1.06; Ga -0.72 1.87 2.10; Ga 2.85 -1.12 -0.35; Ga -3.15 -0.22 -0.98; O -3.29 0.44 0.70; O 1.33 2.54 -1.90; O 2.25 -2.49 0.84", "imaginary_wavenumber_cm⁻¹": 250}, "end": {"hydrogen_is": "H on metal", "hydrogen": [{"nearest_O_Å": 2.458, "its_metals": "In at 1.72 Å (5 O)", "Bader_charge_e": -0.32}]}, "end_over_the_start_eV": {"r²SCAN": 0.97, "HSE06": 1.06, "DD-PBE0": 1.08, "HISS": 1.2}, "barrier_eV": {"r²SCAN": 1.46, "HSE06": 1.63, "DD-PBE0": 1.65, "HISS": 1.84, "HSE06, relaxed": 1.62}, "barrier's_range_across_methods": {"eV": 0.37, "percent_of_their_mean": 23}, "zero-point_change_eV": -0.09, "rates": {"100 °C": {"prefactor_THz": 320.0, "log10_of_the_rate_per_second": {"r²SCAN": -5.3, "HSE06": -7.5, "DD-PBE0": -7.8, "HISS": -10.3, "HSE06, relaxed": -7.4}, "range_in_decades": 5.0, "H's_rate_over_D's": 1.5}, "250 °C": {"prefactor_THz": 200.0, "log10_of_the_rate_per_second": {"r²SCAN": 0.2, "HSE06": -1.4, "DD-PBE0": -1.6, "HISS": -3.4, "HSE06, relaxed": -1.3}, "range_in_decades": 3.6, "H's_rate_over_D's": 1.3}, "400 °C": {"prefactor_THz": 170.0, "log10_of_the_rate_per_second": {"r²SCAN": 3.3, "HSE06": 2.0, "DD-PBE0": 1.9, "HISS": 0.5, "HSE06, relaxed": 2.1}, "range_in_decades": 2.8, "H's_rate_over_D's": 1.3}}, "notes": ["At the end, relaxing in HSE06 led to another structure, with a move of 0.8 Å, so that has no value."]}]}], "note_on_the_runs": "A run of rough relaxations has up to four, with the time of all and the steps of the longest.", "run_times": ["rough r²SCAN relaxations of a search, in our DFT code, 15 runs (175 atoms): 255 to 968 s each on 4 vCPUs (AMD EPYC, Intel Xeon).", "rough r²SCAN bands, with their saddles and descents, in our DFT code, 46 runs (175 atoms): 138 to 7,023 s each on 4 vCPUs (AMD EPYC, Intel Xeon).", "r²SCAN saddle search and single point, in our DFT code, 5 runs (175 atoms): 221 to 861 s each on 8 vCPUs (AMD EPYC, Intel Xeon).", "single points in HSE06, DD-PBE0, HISS, with the search for lower states, in our DFT code, 8 runs (175 atoms): 43 to 60 s each on one H100.", "HSE06 saddle search and single point, in our DFT code, 4 runs (175 atoms): 31 to 43 s each on one H100.", "r²SCAN relaxation and single point, in our DFT code, 4 runs (175 atoms): 235 to 655 s each on 8 vCPUs (AMD EPYC, Intel Xeon).", "HSE06 relaxation and single point, in our DFT code, 4 runs (175 atoms): 24 to 29 s each on one H100.", "the whole cell's rough r²SCAN force constants, by finite differences, in our DFT code, 7 runs (175 atoms): 235 to 273 s each on one H100.", "single points in r²SCAN, HSE06, DD-PBE0, HISS, with the search for lower states, in our DFT code, 3 runs (175 atoms): 42 to 62 s each on one H100."]}